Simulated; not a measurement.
{"formula": "Ti6Sn2P", "space_group": "P-62m", "property": "optical response and colour of a metal", "method": {"name": "r²SCAN", "program": "dft", "known_error": "In our tests on 21 metals, its reflectance near 633 nm missed the measured one by 4 percentage points in the median, but by 19 to 28 in copper, TiN and AuAl₂, and in an earlier test by 38 in VN."}, "notes": ["The spectrum is that of independent particles, without local fields or spin–orbit coupling. The free electrons' damping isn't calculated, but taken as 0.1 eV. The transitions between bands are smeared by 0.1 eV, and their lifetimes, which would smooth peaks and dips, are left out.", "A reflectance is a flat surface's at normal incidence, and the colour is that of its mirror reflection in daylight. They and ε are means over polarisations. The film is free-standing and has that mean ε, and the sunlight is AM1.5G. The sphere is far smaller than the wavelength, and a value for a range is a mean over photon energy. The dip is the lowest clear local minimum from 390 to 750 nm, and its place is only rough.", "The lowest plasmon is taken as the first energy at which ε₁ rises through zero with an ε₂ under 2, or under 5 if that zero is sharp. The strongest peak of energy loss can lie far higher. Over 8 eV ε₁ often grazes zero, so the plasmon can be many eV wide, and another zero could have counted. Its energy hasn't been tested against measurement."], "values": {"unscreened_plasma_energy_of_free_electrons_eV": 2.38, "least_unscreened_plasma_energy_over_polarisations_eV": 1.6, "polarisation_of_plasmon_and_onset": "along c", "lowest_plasmon_eV": 17.42, "interband_onset_eV": null, "reflectance_percent": {"450 nm": 50, "550 nm": 46, "633 nm": 55, "650 nm": 58}, "permittivity_at_633_nm": {"ε1": -3.5, "ε2": 15}, "dip_in_reflectance": {"wavelength_nm": 570, "reflectance_percent": 45}, "interband_ε2": {"0.5 eV": 59, "0.75 eV": 48, "1 eV": 38, "1.25 eV": 37, "1.5 eV": 30, "2 eV": 14, "3 eV": 15, "5 eV": 11}, "plasmonic_quality_−ε1/ε2_at_633_nm": 0.23, "colour_CIELAB": {"L*": 74, "a*": 6, "b*": -3, "C*": 6}, "sunlight_absorbed_by_an_opaque_piece_percent": 44, "daylight_through_a_10_nm_film_percent": 30, "width_of_hyperbolic_range_eV": 0.0, "absorption_of_a_small_sphere_in_water_um2_per_um3": {"400 to 700 nm": 15, "700 to 1350 nm": 4.3}, "mean_interband_ε2_from_800_to_2500_nm": 41}, "structure": {"cell": {"a": 7.143, "c": 3.557}, "sites": [["Ti", "3f", 0.2371, 0, 0], ["Ti", "3g", 0.6265, 0, 0.5], ["Sn", "2c", "1/3", "2/3", 0], ["P", "1b", 0, 0, 0.5]], "relaxed_in": "r²SCAN", "starting_structure": "a calculated one from the Open Quantum Materials Database"}, "ground_state": {"method": "r²SCAN", "program": "dft", "energy_above_hull_meV_per_atom": 0, "magnetic_order": "none"}, "notes_on_the_results": {"notes": ["The free electrons' plasma energy is 2.38 eV (1.6 across c and 3.4 along c). The plasmon is given for light polarised along c, where the crystal conducts best. That polarisation's ε₁ first rises through zero at 0.67 eV, but with an ε₂ of 26 that is too damped to count as a plasmon. The lowest zero that is sharp, or has little loss, is the plasmon at 17.42 eV.", "Up to 8 eV, the mean ε₂ of the transitions between bands has local peaks of 59 at 0.5 eV, 17 at 2.7 eV and 13 at 5.2 eV. For light polarised along c, the ε₂ of the transitions between bands is already over 1 at 0.3 eV, the lowest energy that is looked at, so no onset is given. A clear window, in which it stays under 1 just above the plasmon, is looked for only where the plasmon lies under 5 eV.", "At 633 nm, by axis, ε is −5.4 + 14i across c and 0.19 + 17i along c. Depending on the polarisation, it reflects 57% across c and 51% along c, a contrast of 6 points.", "Between 0.5 and 5 eV, a small sphere of it in water absorbs with its most prominent peak at 4.04 eV, where its cross-section for each volume is 47 μm² per μm³ and ε is 0.42 + 6.8i for the polarisation that absorbs most. The sphere's plasmon needs ε₁ near −3.5 and a small ε₂.", "From 0.3 eV, the lowest energy that is looked at, to 0.67 eV, ε₁ is negative for one polarisation and positive for another, and that is the widest of several such stretches. But to count as hyperbolic it has to be larger in size than ε₂ in both, and no such range is 0.05 eV wide. Within that stretch it comes nearest at 0.30 eV, where ε is 55 + 59i across c and −69 + 74i along c."]}, "run_times": {"this_property": ["r²SCAN single point with independent-particle optics (9 atoms, 432 k-points, 77 empty bands): 23 min on 4 vCPUs (AMD EPYC)."]}}